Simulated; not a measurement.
{"formula": "Sr5As3", "space_group": "P6_3/mcm", "property": "magnetic moments under pressure", "method": {"name": "r²SCAN+rVV10, from cells of slightly less and more volume with the shape and atoms relaxed, at 0 K", "program": "our DFT code", "known_error": "In our tests of r²SCAN on three strongly magnetic metals, the net moment's fall with pressure was within 12% of the measured one in two of them, but three times too small in YFe₂, and in 29 crystals whose d ln m/d ln V was 1 or more, another meta-GGA found no magnetic order in half, and typically differed by a factor of two in the rest."}, "notes": ["The remaining notes are on the crystal's structure and ground state.", "r²SCAN+rVV10 can give a metal moments that are too large, or that the real one lacks, and can choose the wrong order."], "caution": "Some of these results are doubtful; see the notes after them.", "structure": {"cell": {"a": 8.974, "c": 7.185}, "sites": [["Sr", "4d", "1/3", "2/3", 0], ["Sr", "6g", 0.2552, 0, 0.25], ["As", "6g", 0.6092, 0, 0.25]], "relaxed_in": "r²SCAN+rVV10", "starting_structure": "a calculated one from the Materials Project"}, "values": {"log_moment_slope_with_log_volume": -0.1, "hydrostatic_bulk_modulus_GPa": 36.0}, "ground_state": {"method": "r²SCAN+rVV10", "program": "our DFT code", "energy_above_hull_meV_per_atom": 0, "magnetic_order": "ferromagnetic"}, "notes_on_the_results": {"notes": ["With 2% less and more volume (steps of 0.02 in ln V), and the shape and atoms relaxed, in the same magnetic order, the pressure changes by +0.75 and −0.69 GPa, which is a bulk modulus of 36.0 GPa. Each 1% of volume changes a by 0.20% and c by 0.60%.", "The integral of the spin density's size, which is 0.12 μB per atom, changes by +0.22% when squeezed and by −0.19% when stretched, so d ln m/d ln V is −0.10. The net moment changes by +0.004 and −0.004 μB per formula unit.", "Its elastic constants didn't settle whether the structure is mechanically stable, and these results are for it with its symmetry kept.", "The remaining notes are on the crystal's structure and ground state.", "An estimate puts this formula's other structure higher. It rests on a stored DFT result in ABINIT's r²SCAN, shifted by a fit to the scale of our DFT code's r²SCAN+rVV10. Only the shift depends on a structure that a learned potential relaxed.", "The ground state's bands, in r²SCAN+rVV10, touch or overlap only slightly, and that functional can close a real gap."]}, "run_times": {"this_property": ["Our DFT code, r²SCAN+rVV10 relaxation in a fixed cell, 5 runs (16 atoms, 252 k-points, spin-polarised): from 28 s (2 steps) to 43 s (3 steps) on 16 vCPUs (AMD EPYC), summing to 2.8 min."]}}